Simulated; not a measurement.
{"step": "Ir(C2H4)2(Cp)* + O* → Ir(C2H4)2* + cyclo[CH(O)CHCHCHCH]*", "covered_by": "O*, 14 in the cell, or 7.7 a nm²", "abbreviations": {"Cp": "cyclopentadienyl, C5H5"}, "face": "Ir(211)", "about": "Part of a network of reactions for the thermal atomic layer deposition of Ir on itself. The slab was cut from the crystal at rev-vdW-DF2's lattice (a = 3.859 Å), and is 8.5 Å thick, with its lowest 50% of atoms held. It has (111) terraces three atoms wide, between (100) steps. In rev-vdW-DF2's tests of this slab with Cl, CO and an adatom, a finer k-mesh than the energies' moved an energy of adsorption by up to 0.008 eV (0.4%), a wider cell (where the site was the same) by 0.009 eV (0.5%), and more held layers by 0.02 eV (1.2%), where the percentages are of those energies' mean size.", "method": "Plane-wave PAW DFT in our DFT code. rev-vdW-DF2 made the structures and vibrations, from starts that learned potentials proposed, and r²SCAN+rVV10, optB88-vdW and RPBE are single points on those structures. optB88-vdW is close kin to rev-vdW-DF2, so their agreement shows little. RPBE has no dispersion, so it binds large fragments too weakly, to the slab and to each other. A star marks what is adsorbed. Energies are electronic, with no zero-point energy unless they say so. PET-MAD ran with D3 dispersion. The slab is Ir120, with its lowest 60 atoms held, in a cell of 1.82 nm² by 30 Å, with a dipole correction. Its k-mesh is 2×2 shifted for structures and 2×2 shifted for energies, which are extrapolated from a Gaussian smearing of 0.2 eV. Each energy had a search for lower electronic states. rev-vdW-DF2's also tested for a magnet, and the other methods have spin only where it found one. In a bond or a structure the slab's atoms are marked (s) and the layer's (l), and z is from the slab's highest atom under the layer alone. Atoms count as bonded within 1.22 times the sum of their covalent radii plus 0.1 Å, and hollows of different stacking aren't told apart. Wavenumbers are with the slab held still, so by the reduced mass the stretch of a bond to one of its atoms is too low, by up to about half where that atom is much the lighter. The layer is held still too, so the stretch of a heavy atom's bond to one of its light atoms can be several times too low. The layer's copies are spectators, and whatever the equation names is added to them. Every structure has that same count, which stay whole on the slab but are arranged anew, and its energy is taken against the layer alone, as its own search arranged it, which needn't be the lowest way. What is added can squeeze the spectators into the rest of a small cell, which can cost more than on a wide face at this coverage. Only a metal atom that is added, bare or in a complex, may bond to spectators, and not if one of its ligands is their like. Any other bond to one counts as another species, and so as another step. Whether such a layer would form, or last at a process's temperature, isn't tested here. Each reactant and product is at its lowest found, in a cell of its own with the whole layer. But Ir(C2H4)2(Cp)* was sought by landing the free molecule, so a lower form may lie behind a barrier. A path may pass through such a form, and the values still count from the given one.", "the_layer_alone_in_rev-vdW-DF2": {"copies_by_their_bonds": {"O to 2 Ir": 10, "O to 3 Ir": 4}}, "search": "The learned potential PET-MAD began 64 scans, and refined the lowest. DFT tried 3 of its lowest paths, and a lower one may exist. Moves between sites, of the spectators too, are taken to be faster than the step.", "known_errors": ["Against 15 barriers of small molecules on Ru, Rh, Ir and NiAl, derived from measurements (three are those of functionals that match molecular beams, one of them RPBE), the mean absolute error was 0.41 eV (46% of the mean size) in rev-vdW-DF2, 0.50 (55%) in r²SCAN+rVV10, 0.35 (39%) in optB88-vdW and 0.16 (18%) in RPBE. On average rev-vdW-DF2 put the 7 from the gas 0.56 eV (77%) too low, the 5 splittings on the surface 0.29 eV (31%) too low and the 3 recombinations 0.28 eV (22%) too high. In rev-vdW-DF2, 29 differences between them of over 0.2 eV (0.87 on average) were 58% off, and 86% had the right sign. So rev-vdW-DF2 missed our pass mark (0.2 eV and 25%, with differences under 50% off and 85% right in sign). RPBE met it. Trends between faces are barely tested. No measured case had a halogen, a precursor or a large ligand, or was on Mo or a silicide.", "In all 26 whole reactions that were checked against tabulated enthalpies (of metal halides, carbonyls and RuO₄), all four methods put the way from the gaseous precursor to the film too far uphill, by a mean 1.6 to 1.9 eV a molecule (47% to 57% of the mean size). Their spread doesn't show this error, and how it's shared among the steps is unknown.", "That check is of clean faces. Among spectators only two values were checked, water's binding among O on Ru and CO's barrier to burning among O on Rh (with 0.44 of a layer, against the measured 0.5), and the mean absolute error was 0.18 eV (20% of the mean size) in rev-vdW-DF2, 0.33 (37%) in r²SCAN+rVV10, 0.18 (21%) in optB88-vdW and 0.27 (30%) in RPBE. These are too few for a pass.", "A lower arrangement may exist. A fragment that is no step's reactant has seldom had such a start.", "Of 161 random states and tops on covered faces, a search twice as long from another seed found one lower by over 0.1 eV for 29 (18%), by 1.12 eV at most, and only a higher one for 25. It found one for 1 of the 2 that had none.", "In 14 random cases with no spin in the narrower cells, VASP's r²SCAN+rVV10 gave the saddles' heights over their two ends within 0.008 eV of this program's on average (1.0% of their mean size), and 0.04 eV at worst."], "outcome": "On the lowest proposed path DFT couldn't converge this step's saddle, so the barrier is only an estimate, which may be too high or too low. The top is no stationary point: DFT relaxed it with its reacting coordinates held where PET-MAD's path was highest, and with springs on any other bond within the adsorbate that was about to part. ", "in_rev-vdW-DF2": {"apart": {"Ir(C2H4)2(Cp)*": "C to 1 Ir", "O*": "O to 3 Ir"}, "at_the_top": {"bonds_to_the_slab_Å": {"O24–Ir(s)": [2.07, 2.1]}, "own_bonds_Å": {"Ir1–C2": 2.18, "Ir1–C5": 2.2, "C2–C5": 1.41, "Ir1–C8": 2.21, "Ir1–C11": 2.2, "C8–C11": 1.4, "Ir1–C14": 2.27, "Ir1–C16": 2.15, "C14–C16": 1.46, "Ir1–C18": 2.23, "C16–C18": 1.43, "Ir1–C20": 2.3, "C18–C20": 1.43, "Ir1–C22": 2.38, "C14–C22": 1.41, "C20–C22": 1.44, "Ir1–O24": 2.16}, "bader_charge_e": 0.43, "bader_charges_e": {"Ir1": 0.8, "C2": -0.07, "C5": -0.07, "C8": -0.07, "C11": -0.07, "C14": -0.08, "C16": -0.09, "C18": -0.06, "C20": -0.07, "C22": -0.02, "O24": -0.84}, "work_function_eV": {"the_layer_alone": 6.82, "with_it": 4.42}, "wavenumbers_cm-1": "23 34 42 53 75 92 98 124 155 190 204 215 246 249 291 342 371 387 399 462 466 500 539 571 735 748 805 807 812 816 820 853 869 918 928 944 948 971 989 997 1010 1011 1027 1044 1048 1108 1186 1188 1229 1242 1245 1335 1344 1395 1422 1426 1434 1497 1503 3028 3038 3042 3045 3102 3107 3118 3131 3137 3140 3142 3151 3159", "to_the_nearest_spectators_Å": ["H21–O(l) 2.27", "H13–O(l) 2.35", "H23–O(l) 2.87"]}}, "notes": ["Ir(C2H4)2(Cp)* is bound differently on the clean face (Ir to 5 Ir; C to 1 Ir (×6); H to 1 Ir), so the two faces' values are of unlike states.", "Some of the clean face's values are from a cell of another width.", "The clean face's top is no saddle.", "The two faces' tops are bound in unlike ways, so their difference includes a change of path."], "doubts": ["Some of these results are doubtful; see the notes after them."], "notes_on_the_results": {"doubts": ["Ir(C2H4)2(Cp)* on the clean face has a ring that lies on the slab, and holds its Ir by only one carbon, so it's well on the way to splitting.", "In rev-vdW-DF2 1 of 5 starts of Ir(C2H4)2(Cp)* on the clean face didn't stay as they were. The lowest of those became Ir(CH2CH)(C2H4)(Cp)* + H*, 0.21 eV above the given state, which may be short-lived.", "On PET-MAD 14 of 112 starts of Ir(C2H4)2(Cp)* on the clean face broke up, so it may split as it lands. Its state is only the lowest that stayed whole."]}, "run_times": ["a search for a fragment's layers with the learned potential PET-MAD (158 atoms): 4,424 s on 16 vCPUs (AMD EPYC).", "anneals by molecular dynamics, and relaxations with a learned potential, and not DFT (134 atoms): 85 s on one shared H100.", "relaxations with a learned potential, and not DFT (134 atoms): 1 s on one shared H100.", "rev-vdW-DF2 relaxation of a slab in our DFT code, 4 runs (134 atoms): 183 to 268 s each on 16 vCPUs (AMD EPYC, Intel Xeon).", "rev-vdW-DF2 single point on a slab in our DFT code, with a search for lower electronic states, 4 runs (134 to 158 atoms): 190 to 1,810 s each on 16 vCPUs (AMD EPYC, Intel Xeon).", "a search for a fragment's poses with the learned potential PET-MAD (143 atoms): 3,011 s on 16 vCPUs (Intel Xeon).", "a search for a step's saddles with the learned potential PET-MAD, 2 runs (144 to 158 atoms): 8,746 to 9,110 s each on 16 vCPUs (Intel Xeon).", "a search for a fragment's poses among spectators with the learned potential PET-MAD (157 atoms): 1,896 s on 16 vCPUs (Intel Xeon).", "rev-vdW-DF2 search for a saddle and its ends in our DFT code, with the learned potential PET-MAD choosing the steps (158 atoms): 38,627 s on 16 vCPUs (Intel Xeon).", "r²SCAN+rVV10 single point on a slab in our DFT code, with a search for lower electronic states, 2 runs (134 to 158 atoms): 558 to 579 s each on 16 vCPUs (Intel Xeon).", "optB88-vdW single point on a slab in our DFT code, with a search for lower electronic states, 2 runs (134 to 158 atoms): 189 to 206 s each on 16 vCPUs (AMD EPYC, Intel Xeon).", "RPBE single point on a slab in our DFT code, with a search for lower electronic states, 2 runs (134 to 158 atoms): 120 to 181 s each on 16 vCPUs (Intel Xeon).", "rev-vdW-DF2 force constants of an adsorbate by finite differences in our DFT code, 4 runs (158 atoms): 1,833 to 4,323 s each on 16 vCPUs (AMD EPYC, Intel Xeon)."]}